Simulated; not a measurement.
{"formula": "Ba3FeO5", "space_group": "Pnma", "property": "relaxed structure and formation energy", "method": {"name": "r²SCAN+U (U = 2.5 eV on Fe)", "program": "dft", "known_error": "On oxides and halides with a U in our tests, it missed measured formation enthalpies by 0.03 eV per atom and volumes by 1% on average. Its competing phases and elements may have used any of our builds. Put on one zero, their energies agreed within 0.13 meV per atom in nine of ten, but about one magnetic run in fifty ended in another state."}, "notes": ["The hull is built from a list of measured and predicted phases of these elements, in the same method. Most of those were relaxed by a learned potential and then loosely by DFT, which in a few left the potential's cell as it was.", "The energies of the metals with a U, and of O₂, F₂ and Cl₂, each have a shift that is fitted to measured formation enthalpies.", "A label such as Ba1 counts that element's sites, in the structure's order.", "The formation energy is relative to bcc Ba, Fe's fitted energy and O₂'s fitted energy.", "A real form can lie above another if it is made at high pressure or temperature. DFT can also misrank two forms, as r²SCAN puts rutile above anatase, and hcp Co above bcc.", "Its gap is called direct or indirect in the zone of the magnetic cell, which is twice as large as the crystal's primitive cell and folds its bands.", "In our tests on oxides, the gap in r²SCAN with a U missed measured ones by 0.5 eV on average, and was about as often too wide as too narrow.", "r²SCAN+U can choose the wrong magnetic order, or give one to a crystal that really has none."], "caution": "Some of these results are doubtful; see the notes after them.", "structure": {"cell": {"a": 10.432, "b": 8.344, "c": 7.264}, "sites": [["Ba", "4c", 0.0276, 0.25, 0.1235], ["Ba", "8d", 0.1822, 0.0266, 0.5762], ["Fe", "4c", 0.407, 0.25, 0.8007], ["O", "4c", 0.0032, 0.25, 0.4974], ["O", "4c", 0.2341, 0.25, 0.84], ["O", "4c", 0.2824, 0.25, 0.3387], ["O", "8d", 0.0644, 0.5546, 0.2137]], "relaxed_in": "r²SCAN+U (U = 2.5 eV on Fe)", "before_relaxation": {"source": "a measured one from the Crystallography Open Database", "space_group": "Pnma", "cell": {"a": 10.301, "b": 8.151, "c": 7.611}, "sites": [["Ba", "4c", 0.0234, 0.25, 0.081], ["Ba", "8d", 0.1716, 0.0137, 0.6204], ["Fe", "4c", 0.404, 0.25, 0.8185], ["O", "4c", 0.0022, 0.25, 0.4764], ["O", "4c", 0.2309, 0.25, 0.879], ["O", "4c", 0.2637, 0.25, 0.3484], ["O", "8d", 0.0627, 0.5619, 0.1941]]}}, "values": {"formation_energy_eV_per_atom": -2.5, "energy_above_hull_meV_per_atom": 22, "band_gap_eV": 0.31, "gap_is_direct": true, "least_direct_gap_eV": 0.31, "density_g_per_cm3": 5.76, "volume_Å3_per_atom": 17.56, "magnetic_order": "antiferromagnetic", "kind_of_order_is_decided_in_this_method": true, "net_moment_μB_per_formula_unit": 0.0, "dimensions_of_bonding": 3, "is_polar": false, "nearest_neighbours_Å": {"Fe–O": 1.77, "Ba–O": 2.57}, "neighbours": {"Ba1": "8 O at 2.57 to 3.10 Å [BaO₈ triangular dodecahedron]", "Ba2": "9 O at 2.70 to 3.06 Å", "Fe": "4 O (2 at 1.77, 1 at 1.78 and 1 at 1.83 Å) [FeO₄, with angles of 101, 103, 115 and 134°]", "O1": "1 Fe at 1.78 Å and 5 Ba (2 at 2.70, 1 at 2.73 and 2 at 3.06 Å)", "O2 and O4": "1 Fe at 1.77 to 1.83 Å and 5 Ba at 2.65 to 3.10 Å", "O3": "6 Ba at 2.57 to 3.08 Å"}, "shortest_distances_of_other_pairs_Å": {"Ba–Fe": 3.19, "Ba–Ba": 3.73}, "lowest_mixture_of_other_formulas": [{"formula": "Ba2FeO4", "space_group": "I4/mmm", "share_of_atoms": 0.778, "formation_energy_eV_per_atom": -2.434, "structure_is_by_analogy": true}, {"formula": "BaO", "space_group": "Fm-3m", "share_of_atoms": 0.222, "formation_energy_eV_per_atom": -2.833, "structure_is_from": "the Materials Project"}], "energy_above_that_mixture_meV_per_atom": 22}, "measured": ["Measured at an unlisted temperature: a = 10.301 Å, b = 8.151 Å and c = 7.611 Å (Inorganic Chemistry, 2002; COD 4318034). The relaxed volume is 1.1% smaller. In the measured cell, the relaxed fractional coordinates put the farthest atom 0.37 Å from its measured place. One Ba atom's nearest neighbours in the measured crystal include O at 2.63 Å, and in the relaxed one those two lie 2.98 Å apart, while another O has come from 3.02 to 2.73 Å."], "notes_on_the_results": {"notes": ["DFT reaches this structure both by itself and after a learned potential has taken the relaxation's first steps. No distortion of lower symmetry was looked for, except any that an order of spins or orbitals brings, so the crystal may be unstable against one.", "Through its 8 O, Ba1 shares faces with 6 Ba, edges with 6 Ba and 1 Fe, and corners with 4 Ba and 4 Fe. Through its 9 O, Ba2 shares faces with 8 Ba and 1 Fe, edges with 2 Ba and 2 Fe, and corners with 9 Ba. Through its 4 O, Fe shares faces with 2 Ba, edges with 5 Ba, and corners with 4 Ba.", "Another structure of this formula, one from our own calculations in space group I422, lies 15 meV per atom below the crystal. That structure has a formation energy of −2.516 eV per atom and 17.4 Å³ per atom, and is listed with 18 atoms in its primitive cell. On its own mesh of k-points, that structure's gap is 0.6 eV in r²SCAN+U (a full calculation may find another magnetic order, and a gap that differs by about 1 eV).", "The Ba₂FeO₄ in the mixture lies 25 meV per atom below a measured form, which is in space group P2_1/c (COD 4318033).", "The relaxed crystal is itself among the listed phases, one from the Materials Project, and the Materials Project or the COD lists a sample in its space group.", "Occupations of the d shells' natural orbitals, out of 1 for each spin, with U = 2.5 eV on Fe: Fe, majority 0.99 × 4, 0.67 and minority 0.37, 0.30, 0.28, 0.22, 0.19.", "The electrons with a U may settle in several states, and this is the lowest that a search found in this cell."]}, "run_times": {"relaxation_and_ground_state": ["The learned potential PET-OMat, first guess at the structure, which DFT may not use (36 atoms): 12 s on 4 vCPUs (AMD EPYC).", "r²SCAN+U single point, 26 runs: from 13 s (36 atoms, 36 k-points, light settings) to 68 s (72 atoms, 45 k-points, spin-polarised) on 16 vCPUs (AMD EPYC), summing to 14 min.", "r²SCAN+U search for the lowest filling of the orbitals, 2 runs (36 atoms, 4 k-points, spin-polarised, light settings): 64 to 84 s each on 4 vCPUs (AMD EPYC).", "r²SCAN+U search for the lowest filling of the orbitals (72 atoms, 2 k-points, spin-polarised, light settings): 21 s on 16 vCPUs (AMD EPYC).", "r²SCAN+U relaxation, 2 runs (36 atoms, spin-polarised, 9 steps): 48 s (24 k-points) and 84 s (72 k-points) on 16 vCPUs (AMD EPYC).", "r²SCAN+U single point with band energies, 2 runs (72 atoms, 45 k-points, spin-polarised): 2.1 min (bands at 36 k-points) and 3.3 min (bands at 54 k-points) on 16 vCPUs (AMD EPYC).", "Together these used 6.0 vCPU-hours."]}}